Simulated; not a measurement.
{"formula": "Fe2TiGa", "space_group": "P4/mmm", "property": "a calculation that gave no result", "of": {"calculation": "magnetocrystalline anisotropy", "settings": {"functional": "r2SCAN", "self-consistent": false}}, "method": {"name": "magnetocrystalline anisotropy, for the crystal as relaxed in r²SCAN", "program": "dft"}, "notes": ["The remaining notes are on the crystal's structure and ground state.", "r²SCAN puts the magnetic metals Cr, Fe and Co too low in energy beside many of their compounds, so one that has been made can seem unstable, most of all where that element is among its competing phases.", "r²SCAN can give a metal moments that are too large, or that the real one lacks, and can choose the wrong order."], "caution": "The crystal's structure or ground state is in some doubt; see the notes after the results.", "structure": {"cell": {"a": 4.056, "c": 3.168}, "sites": [["Fe", "2e", 0, 0.5, 0.5], ["Ti", "1a", 0, 0, 0], ["Ga", "1c", 0.5, 0.5, 0]], "relaxed_in": "r²SCAN", "starting_structure": "a calculated one from the Open Quantum Materials Database"}, "ground_state": {"method": "r²SCAN", "program": "dft", "energy_above_hull_meV_per_atom": 93, "magnetic_order": "antiferromagnetic", "kind_of_order_is_decided_in_this_method": false}, "notes_on_the_results": {"notes": ["The anisotropy is not settled, since the finest k-mesh gives K = −0.09 MJ/m³, but only to within about 0.82. Spin–orbit coupling is added to the collinear state by second variation. In r²SCAN the spin moments within atomic spheres are Fe ±2.30 μB. The finest k-mesh has 11,664 points, with 68 empty bands and a smearing of 0.1 eV.", "The remaining notes are on the crystal's structure and ground state.", "The magnetic order is undecided, since the lowest states are too close to rank with confidence."]}, "run_times": {"this_calculation": ["r²SCAN single point with force-theorem magnetic anisotropy (8 atoms, 432 k-points, spin-polarised): 1.9 min on 4 vCPUs (Intel Xeon).", "r²SCAN single point with force-theorem magnetic anisotropy, 2 runs (8 atoms, 432 k-points, spin-polarised): 79 s (3,456-point k-mesh for the non-self-consistent bands) and 4.2 min (11,664-point k-mesh for the non-self-consistent bands) on 16 vCPUs (Intel Xeon).", "pymatgen, Ewald sums of magnetic dipoles: 1 s on 4 vCPUs (AMD EPYC).", "Together these used 95 vCPU-minutes."]}}